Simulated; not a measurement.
{"step": "HfF4* + H* → HfF3* + HF*", "face": "HfSi(210)", "about": "Part of a network of reactions for the thermal atomic layer deposition of HfSi on itself. The slab was cut from the crystal at rev-vdW-DF2's lattice (a = 6.878, b = 3.778, c = 5.234 Å), and is 6.0 Å thick, with its lowest 42% of atoms held and Si outermost. In rev-vdW-DF2 it had the lowest surface energy of 39 endings of 9 low-index faces that aren't polar, each in its smallest cell, at chemical potentials midway between those of the film's equilibria with its two neighbouring solids. In rev-vdW-DF2's tests of this slab with Cl, CO and an adatom, a finer k-mesh than the energies' moved an energy of adsorption by up to 0.004 eV (0.2%), a wider cell (where the site was the same) by 0.009 eV (0.5%), and more held layers by 0.07 eV (4.1%), where the percentages are of those energies' mean size.", "method": "Plane-wave PAW DFT in our DFT code. rev-vdW-DF2 made the structures and vibrations, from starts that learned potentials proposed, and r²SCAN+rVV10, optB88-vdW and RPBE are single points on those structures. optB88-vdW is close kin to rev-vdW-DF2, so their agreement shows little, and RPBE has no dispersion, so it binds large fragments too weakly. A star marks what is adsorbed. Each fragment is alone in its cell on a clean face, where a film that grows is crowded and rough. Energies are electronic, with no zero-point energy unless they say so. The slab is Hf24Si24, with its lowest 20 atoms held, in a cell of 1.07 nm² by 22.5 Å, with a dipole correction. Its k-mesh is 2×2 shifted for structures and 3×3 for energies, which are extrapolated from a Gaussian smearing of 0.2 eV. Each energy had a search for lower electronic states. rev-vdW-DF2's also tested for a magnet, and the other methods have spin only where it found one. Wavenumbers are with the slab held still, so by the reduced mass the stretch of a bond to one of its atoms is too low, by up to about half where that atom is much the lighter. Reactants and products are each at their lowest found, and apart, from runs that aren't among those timed here. For a metal complex that any cycle doses, a whole silane, H2, O2, O3 and N2O, that is only among the forms in which it lands from the gas. Atoms count as bonded within 1.22 times the sum of their covalent radii plus 0.1 Å, and hollows of different stacking aren't told apart.", "search": "The learned potential PET-MAD began 18 scans and 40 guesses with the bonds half made, and refined the lowest, which it also tried at 24 other places. Another learned potential climbed from 32 copies of the lowest tops. DFT tried 2 of the lowest paths, and a lower one may exist. Moves between sites and conformers are taken to be faster than the step. One calculator jumped between all these structures, which is the likely cause of any warning on its trajectory's energy.", "known_errors": ["Against 15 barriers of small molecules on Ru, Rh, Ir and NiAl, derived from measurements (three are those of functionals that match molecular beams, one of them RPBE), the mean absolute error was 0.41 eV (46% of the mean size) in rev-vdW-DF2, 0.50 (55%) in r²SCAN+rVV10, 0.35 (39%) in optB88-vdW and 0.16 (18%) in RPBE. On average rev-vdW-DF2 put the 7 from the gas 0.56 eV (77%) too low, the 5 splittings on the surface 0.29 eV (31%) too low and the 3 recombinations 0.28 eV (22%) too high. In rev-vdW-DF2, 29 differences between them of over 0.2 eV (0.87 on average) were 58% off, and 86% had the right sign. So rev-vdW-DF2 missed our pass mark (0.2 eV and 25%, with differences under 50% off and 85% right in sign). RPBE met it. Trends between faces are barely tested. No measured case had a halogen, a precursor or a large ligand, or was on Mo or a silicide.", "In all 26 whole reactions that were checked against tabulated enthalpies (of metal halides, carbonyls and RuO₄), all four methods put the way from the gaseous precursor to the film too far uphill, by a mean 1.6 to 1.9 eV a molecule (47% to 57% of the mean size). Their spread doesn't show this error, and how it's shared among the steps is unknown.", "A random 162 steps were searched again on PET-MAD alone, about three times as hard and from another seed. In rev-vdW-DF2 its top was over 0.1 eV lower (about 14% of a typical barrier) in 24, and that much higher in 11. Only 10 of the lower ones were converged saddles that lead to the products, and those were at most 0.5 eV lower.", "As a test of the program alone, VASP made r²SCAN+rVV10 single points on the same structures for 1099 steps of smaller fragments without spin. Its barriers differed from our DFT code's by a mean 0.004 eV (0.6% of their mean size), and by at most 0.03."], "outcome": "The top is a saddle that was converged on DFT's forces, with a negative curvature along its mode. DFT relaxations from its two sides gave the structures before and after it. Those could stop at 0.05 eV/Å, so either may be a shelf and no true minimum.", "top_above_the_reactants_eV": {"rev-vdW-DF2": 2.16, "r²SCAN+rVV10": 2.34, "optB88-vdW": 2.23, "RPBE": 1.7, "range": "0.64 eV, 30% of their mean size (0.18 eV without RPBE)"}, "reaction_energy_eV": {"rev-vdW-DF2": 1.79, "r²SCAN+rVV10": 1.91, "optB88-vdW": 1.87, "RPBE": 1.46, "range": "0.45 eV, 26% of their mean size (0.12 eV without RPBE)", "signs": "agree"}, "rates": {"about": "By transition-state theory, at kT/h over the highest in free energy of the top and the two sides, with no tunnelling, diffusion or count of equivalent paths. Where two fragments meet, a constant is per site, and is to be multiplied by both coverages. The adsorbate's atoms vibrate harmonically on a rigid slab, with imaginary modes and those under 50 cm⁻¹ raised to that, which understates the entropy of what is loosely bound.", "°C": [200, 300, 400], "forward": {"rev-vdW-DF2_zero_point_change_to_the_top_eV": 0.04, "rev-vdW-DF2_prefactor_over_the_top_at_300_°C_per_s": "1.9e+14", "log10_rate_constant_per_s": {"rev-vdW-DF2": [-9.2, -5.0, -2.1], "r²SCAN+rVV10": [-11.2, -6.6, -3.5], "optB88-vdW": [-10.0, -5.7, -2.6], "RPBE": [-4.4, -1.0, 1.3], "range": [6.8, 5.6, 4.8], "range_without_RPBE": [2.0, 1.6, 1.4]}}, "backward": {"rev-vdW-DF2_zero_point_change_to_the_top_eV": 0.01, "rev-vdW-DF2_prefactor_over_the_top_at_300_°C_per_s": "1.5e+13", "log10_rate_constant_per_s": {"rev-vdW-DF2": [9.1, 9.9, 10.4], "r²SCAN+rVV10": [8.5, 9.3, 9.9], "optB88-vdW": [9.2, 10.0, 10.5], "RPBE": [10.4, 10.9, 11.3], "range": [1.9, 1.6, 1.4], "range_without_RPBE": [0.7, 0.7, 0.6]}}}, "in_rev-vdW-DF2": {"apart": {"HfF4*": "Hf to 3 Hf and 2 Si; F to 1 Hf (×3)", "H*": "H to 2 Hf", "HfF3*": "Hf to 3 Hf and 2 Si; F to 1 Hf (×2)", "HF*": "F to 1 Hf"}, "along_the_path": {"before": {"eV_against_the_top_on_the_structures_mesh": -1.89, "parting_Hf1–F3_Å": 2.03, "forming_F3–H6_Å": 2.15, "bonded": "Hf to 3 Hf and 2 Si; F to 1 Hf (×3); H to 2 Hf and 1 Si"}, "top": {"eV_against_the_top_on_the_structures_mesh": 0.0, "parting_Hf1–F3_Å": 4.64, "forming_F3–H6_Å": 0.95, "bonded": "Hf to 3 Hf and 2 Si; F to 1 Hf (×2)"}, "after": {"eV_against_the_top_on_the_structures_mesh": -0.36, "parting_Hf1–F3_Å": 5.8, "forming_F3–H6_Å": 1.01, "bonded": "Hf to 3 Hf and 2 Si; F to 1 Hf (×3)"}}, "at_the_top": {"bonds_to_the_slab_Å": {"Hf1–Si(s)": [2.69, 2.69], "Hf1–Hf(s)": [3.32, 3.39, 3.56], "F2–Hf(s)": [2.28], "F5–Hf(s)": [2.21]}, "own_bonds_Å": {"Hf1–F2": 2.02, "Hf1–F4": 1.91, "Hf1–F5": 2.05, "F3–H6": 0.95}, "bader_charge_e": -0.16, "bader_charges_e": {"Hf1": 2.14, "F2": -0.76, "F3": -0.74, "F4": -0.68, "F5": -0.77, "H6": 0.64}, "work_function_eV": {"clean": 4.4, "with_it": 4.83}, "d_band_centre_of_the_bonded_atoms_when_clean_eV": 1.4, "largest_move_of_a_slab_atom_Å": 0.27, "wavenumbers_cm-1": "46i 52 56 70 88 97 103 130 146 153 246 301 353 391 428 465 616 3478", "structure_Å": "Hf1 0.00 0.00 1.68; F2 1.71 -1.06 1.87; F3 3.94 2.36 2.37; F4 -1.17 -0.45 3.12; F5 -0.10 2.04 1.81; H6 3.46 2.92 1.77; Si(s) 0.24 0.25 -0.98; Hf(s) -2.47 0.26 -0.87; Hf(s) -0.34 2.75 -0.26; Hf(s) 2.00 -1.79 -0.27; Si(s) -0.78 -1.92 -0.04"}}, "run_times": ["a search for a fragment's poses with the learned potential PET-MAD (53 atoms): 511 s on 16 vCPUs (AMD EPYC).", "a search for a step's saddles with the learned potential PET-MAD (54 atoms): 1,348 s on 16 vCPUs (AMD EPYC).", "rev-vdW-DF2 search for a saddle and its ends in our DFT code, with the learned potential PET-MAD choosing the steps (54 atoms): 550 s on 16 vCPUs (AMD EPYC).", "rev-vdW-DF2 relaxation of a slab in our DFT code (48 atoms): 69 s on 16 vCPUs (Intel Xeon).", "rev-vdW-DF2 single point on a slab in our DFT code, with a search for lower electronic states, 3 runs (48 to 54 atoms): 25 to 248 s each on 16 vCPUs (AMD EPYC, Intel Xeon).", "r²SCAN+rVV10 single point on a slab in our DFT code, with a search for lower electronic states, 2 runs (48 to 54 atoms): 90 to 103 s each on 16 vCPUs (AMD EPYC).", "optB88-vdW single point on a slab in our DFT code, with a search for lower electronic states, 2 runs (48 to 54 atoms): 42 to 50 s each on 16 vCPUs (AMD EPYC).", "RPBE single point on a slab in our DFT code, with a search for lower electronic states, 2 runs (48 to 54 atoms): 24 to 47 s each on 16 vCPUs (AMD EPYC).", "searches for saddles and their ends with a learned potential, and not DFT (54 atoms): 37 s on one shared H100.", "rev-vdW-DF2 force constants of an adsorbate by finite differences in our DFT code (54 atoms): 754 s on 16 vCPUs (Intel Xeon)."]}